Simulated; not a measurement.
{"formula": "Ca2Ni7P4", "space_group": "Pmn2_1", "property": "orbital make-up of the electronic states", "method": {"name": "r²SCAN, with Löwdin's projections of the states", "program": "our DFT code", "known_error": "In our tests on 61 crystals, our DFT code and VASP agreed within 0.05 eV on a centre and 1 point on a share nine times in ten, but another choice of orbitals often changes a share by 10 to 60% of itself, and typically moves a centre by 0.1 eV, or by 0.3 for an early metal's d and 0.7 for a metal's p."}, "notes": ["Our DFT code projects the states on free atoms' orbitals, made orthogonal by Löwdin's method, and our own script averages over energy, so counts and shares are approximate.", "A shell's centre is the mean energy of the middle 80% of its filled states, over all its element's atoms, and its marks are the means around their 10% and 90% points. Its count includes its share of the bonds, so a formally empty shell has one too.", "Energies are from the Fermi level, and states are counted down to −12 eV, or −17 for P 3p. A shell may have gaps between its marks, so its centre is a mean and needn't be a level. Weight in a distant band can pull a mark far out, and the centre too.", "Densities of states are of both spins, and are converged to about 5%, except beside narrow peaks and in dips. Those at the Fermi level are averaged over about 0.1 eV, so beside a steep edge they take in its tail.", "The rest of the states lies in shells that aren't named, such as most elements' outer s, or in no orbital, as between the atoms. Most metals' empty p shells aren't projected on, so their neighbours' counts and shares take in part of that weight.", "The empty d shell of Ca is projected on for the shares, and not for the counts.", "The d shell of Ca is wide enough to take in part of the neighbours' states, so its weight at the Fermi level can be too high."], "values": {"filled_shells": {"Ni 3d": {"electrons_per_atom": 8.9, "centre_eV": -2.31, "lower_mark_eV": -4.4, "upper_mark_eV": -1.0}, "P 3p": {"electrons_per_atom": 4.1, "centre_eV": -4.88, "lower_mark_eV": -6.9, "upper_mark_eV": -1.4}}, "states_at_the_fermi_level_per_eV_per_atom": 0.55, "mean_states_per_eV_per_atom_in_ranges_from_the_fermi_level": {"−1.5 to 0 eV": 0.85, "−0.3 to 0 eV": 0.59, "0 to 0.3 eV": 0.5, "0 to 1.5 eV": 0.39}, "shares_at_the_fermi_level_percent": {"Ni 3d": 63, "P 3p": 21, "Ca 3d": 8, "the rest": 8}, "states_at_the_fermi_level_per_eV_per_atom_of_its_element": {"Ca 3d": 0.28, "Ni 3d": 0.65, "P 3p": 0.38}}, "structure": {"cell": {"a": 3.667, "b": 9.126, "c": 10.292}, "sites": [["Ca", "2a", 0, 0.0607, 0], ["Ca", "2a", 0, 0.4379, 0.2154], ["Ni", "2a", 0, 0.0602, 0.6939], ["Ni", "2a", 0, 0.0945, 0.2995], ["Ni", "2a", 0, 0.3042, 0.7939], ["Ni", "2a", 0, 0.4154, 0.52], ["Ni", "2a", 0, 0.6843, 0.4799], ["Ni", "2a", 0, 0.7285, 0.8865], ["Ni", "2a", 0, 0.7474, 0.1207], ["P", "2a", 0, 0.1812, 0.5028], ["P", "2a", 0, 0.4784, 0.9346], ["P", "2a", 0, 0.8134, 0.6834], ["P", "2a", 0, 0.8429, 0.3101]], "relaxed_in": "r²SCAN", "starting_structure": "a measured one from the Crystallography Open Database"}, "ground_state": {"method": "r²SCAN", "program": "our DFT code", "energy_above_hull_meV_per_atom": 0, "magnetic_order": "none"}, "notes_on_the_results": {"notes": ["Within 1.5 eV of the Fermi level the density of states, per eV and atom and averaged over about 0.1 eV, is highest (2.04) at the lower end of that range. Within 1.5 eV of the Fermi level it is lowest (0.23) at +1.35 eV."]}, "run_times": {"this_property": ["Our DFT code, r²SCAN single point with density of states, 2 runs (26 atoms, 160 k-points, 1,008-point k-mesh for the density of states): 4.1 to 5.0 min each on 16 vCPUs (AMD EPYC).", "Of these, the runs added for the analysis of the shells (methods run: r²SCAN) used 79 vCPU-minutes.", "Of these, the runs added for the analysis of the Fermi level (methods run: r²SCAN) used 66 vCPU-minutes.", "A calculation may also rest on runs that weren't added for it."]}}